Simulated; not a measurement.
{"material": "amorphous Hf₄₁Al₃₉Si₂₀ oxynitride with 45% N", "family": "amorphous high-κ oxides", "design": {"base": "Hf", "second": "Si", "second_percent": 20, "third": "Al", "third_percent": 39, "fourth": null, "fourth_percent": 0, "nitrogen": 45}, "nominal_atomic_percent": {"Al": 15.77, "Hf": 16.58, "N": 26.81, "O": 32.76, "Si": 8.09}, "method": "One cell of this glass, which learned potentials quenched from the melt and DFT then relaxed. One cell's values scatter about the glass's. Springs kept the hot anions from pairing. So fast a quench leaves more disorder than a real glass has, and the composition may really crystallise or unmix. VASP then calculated the cells in r²SCAN+rVV10 at one k-point, without spin. A cell counts as relaxed if no force is over 0.15 eV/Å. A learned potential proposes how the ions follow a strain or a field, and directions in which it slides are pinned. That can leave one cell's modulus a fifth too high. The moduli are Voigt's averages, an upper bound. Neighbours are counted within 1.32 times the cation's usual distance to its three nearest anions, and their means are over the cations. The mean bond length averages each kind of bond's median. The formation energy is from the elements' crystals and molecules, whose runs had their own cutoff and k-meshes, with no correction. The electrons' responses are plain r²SCAN's. The spectrum is of independent electrons on a finer mesh, with the empty bands raised by HSE06's shift. Tauc's line is fitted where α is 30,000 to 200,000 per cm, and no gap is given where it ends well below the cells' lowest transitions. The index is at 633 nm, from ε∞ in a finite field, with that spectrum's dispersion.", "check_against_measurements": {"summary": "Against measurements on dense films and bulk glasses of oxides and oxynitrides, this method's mean error, and its root-mean-square error in a change, were: density 1% low and 5% (45 cases); Young's modulus 18% low and 21% (29 cases); index 1% high and 3% (34 cases); dielectric constant κ 3% low and 37% (76 cases); Tauc gap 13% low and 23% (31 cases, and 1 with no value). Over amorphous materials of all sorts, they were 1% high and 2% for 50 bond lengths, and 1% high and 13% for 53 coordination numbers. No formation energy or thermal conductivity was compared.", "properties": {"density": {"bar": "met", "least_change_taken_as_resolved": "12%"}, "Young's modulus": {"bar": "missed, with an error in a change of 21% (23% among films), against a bar of 11% and 64% for predicting no change", "least_change_taken_as_resolved": "26%"}, "refractive index": {"bar": "missed, with an error in a change of 4.1% among films, against a bar of 3.5% and 19% for predicting no change", "least_change_taken_as_resolved": "7%"}, "dielectric constant κ": {"bar": "missed, with an error in a change of 37% (45% among films), against a bar of 15% and 90% for predicting no change", "least_change_taken_as_resolved": "57%"}, "Tauc gap": {"bar": "missed, with an error in a change of 23%, against a bar of 9% and 39% for predicting no change", "least_change_taken_as_resolved": "26%"}, "mean bond length": {"bar": "missed, with an error in a change of 2.7% among films, against a bar of 2% and 22% for predicting no change", "least_change_taken_as_resolved": "4%"}, "mean coordination number": {"bar": "missed, with an error in a change of 13% (15% among films), against a bar of 10% and 69% for predicting no change", "least_change_taken_as_resolved": "17%"}}}, "atoms_in_the_cell": {"Al": 15, "Hf": 17, "N": 27, "O": 32, "Si": 8}, "density_g_per_cm3": 6.544, "youngs_modulus_gpa": 185.034, "mean_coordination": 5.075, "mean_bond_length_angstrom": 1.971, "formation_energy_ev_per_atom": -2.479, "bulk_modulus_gpa": 152.801, "shear_modulus_gpa": 71.267, "failures": [], "structure_from_the_learned_potential": {"cubic_cell_side_angstrom": 10.52, "positions_angstrom": {"Al": [[6.685, 7.653, 5.046], [2.244, 10.472, 1.909], [1.479, 3.909, 8.996], [8.884, 1.168, 5.308], [0.075, 6.337, 7.697], [10.131, 8.367, 0.974], [2.525, 6.743, 9.982], [0.365, 2.557, 2.567], [9.416, 2.792, 10.218], [4.172, 2.777, 8.591], [4.924, 1.324, 0.587], [4.049, 10.43, 6.622], [9.527, 8.592, 5.894], [7.787, 4.789, 0.457], [8.393, 8.16, 8.337]], "Hf": [[5.709, 6.877, 0.183], [5.66, 0.027, 3.775], [10.336, 0.716, 8.255], [7.346, 9.747, 0.171], [3.992, 5.204, 6.797], [6.28, 2.577, 5.788], [7.402, 4.964, 7.817], [1.785, 8.68, 7.424], [3.48, 8.137, 4.593], [5.63, 5.149, 3.198], [7.226, 1.886, 8.61], [1.146, 0.6, 4.792], [5.2, 7.926, 7.776], [8.749, 4.394, 4.329], [3.291, 4.08, 1.145], [1.156, 3.474, 6.27], [7.962, 1.956, 2.33]], "N": [[9.635, 9.975, 4.595], [4.056, 2.747, 10.419], [0.21, 1.536, 6.363], [7.586, 6.227, 4.258], [2.456, 4.991, 5.309], [3.756, 9.598, 2.953], [9.603, 2.422, 3.918], [9.496, 5.368, 2.656], [7.011, 9.081, 3.938], [7.82, 1.251, 6.859], [4.889, 4.086, 5.312], [8.295, 10.46, 1.909], [5.797, 8.756, 1.087], [2.439, 9.831, 5.702], [7.131, 6.111, 1.579], [0.666, 6.766, 0.991], [3.524, 10.495, 0.429], [0.453, 7.287, 6.091], [5.798, 3.233, 7.814], [0.996, 9.204, 1.819], [3.695, 9.211, 8.228], [6.693, 8.31, 9.077], [1.893, 7.102, 3.65], [3.181, 7.678, 0.965], [1.455, 10.268, 8.861], [2.806, 3.695, 7.732], [3.931, 3.707, 2.981]], "O": [[0.393, 4.647, 7.79], [9.847, 9.228, 7.573], [4.903, 1.014, 5.479], [3.805, 1.073, 8.154], [1.589, 1.299, 2.805], [7.038, 3.67, 3.333], [7.885, 8.106, 6.415], [7.574, 3.044, 0.601], [1.33, 7.129, 8.707], [0.063, 4.904, 5.123], [5.901, 6.171, 6.935], [7.263, 1.32, 4.307], [8.476, 3.474, 8.742], [9.042, 8.029, 2.501], [3.287, 7.19, 6.527], [2.414, 2.421, 4.986], [9.636, 4.654, 0.148], [0.487, 2.489, 9.336], [6.143, 0.703, 9.94], [4.712, 5.46, 1.299], [1.163, 4.056, 1.893], [9.057, 8.627, 10.129], [5.134, 8.981, 5.912], [4.198, 6.598, 9.118], [7.81, 3.995, 6.072], [6.762, 5.39, 9.668], [9.807, 2.185, 1.303], [2.155, 5.004, 10.17], [8.839, 0.989, 9.625], [8.913, 6.442, 8.158], [5.77, 1.218, 2.129], [5.046, 6.923, 4.197]], "Si": [[8.269, 6.547, 2.742], [1.193, 6.166, 4.929], [0.058, 5.239, 1.394], [8.503, 9.494, 3.272], [3.408, 3.706, 4.527], [4.18, 9.033, 1.334], [1.744, 7.665, 2.009], [3.089, 10.453, 9.22]]}}, "structure_relaxed_by_dft": {"cubic_cell_side_angstrom": 10.494, "positions_angstrom": {"Al": [[6.678, 7.576, 5.077], [2.246, 10.457, 1.905], [1.459, 3.899, 8.985], [8.894, 1.141, 5.297], [0.069, 6.323, 7.684], [10.114, 8.364, 0.963], [2.515, 6.721, 9.94], [0.349, 2.547, 2.549], [9.345, 2.783, 10.187], [4.163, 2.796, 8.555], [4.923, 1.333, 0.608], [4.027, 10.451, 6.595], [9.515, 8.562, 5.873], [7.747, 4.789, 0.449], [8.372, 8.137, 8.319]], "Hf": [[5.643, 6.856, 0.211], [5.675, 10.466, 3.802], [10.28, 0.729, 8.248], [7.335, 9.739, 0.148], [4.002, 5.215, 6.793], [6.308, 2.611, 5.652], [7.354, 4.961, 7.797], [1.746, 8.695, 7.415], [3.481, 8.121, 4.592], [5.599, 5.115, 3.228], [7.142, 1.883, 8.543], [1.161, 0.602, 4.769], [5.19, 7.946, 7.748], [8.758, 4.38, 4.339], [3.275, 4.064, 1.149], [1.154, 3.463, 6.276], [7.932, 1.93, 2.339]], "N": [[9.639, 9.929, 4.576], [4.06, 2.751, 10.386], [0.202, 1.526, 6.34], [7.595, 6.188, 4.262], [2.458, 4.966, 5.305], [3.738, 9.573, 2.951], [9.572, 2.401, 3.904], [9.459, 5.334, 2.629], [7.019, 8.996, 3.939], [7.808, 1.253, 6.821], [4.881, 4.099, 5.28], [8.3, 10.413, 1.902], [5.798, 8.736, 1.093], [2.438, 9.809, 5.682], [7.086, 6.083, 1.593], [0.673, 6.748, 0.974], [3.526, 10.484, 0.44], [0.454, 7.262, 6.068], [5.772, 3.306, 7.752], [1.014, 9.178, 1.806], [3.674, 9.206, 8.207], [6.674, 8.296, 9.064], [1.906, 7.067, 3.627], [3.212, 7.646, 0.937], [1.45, 10.286, 8.843], [2.791, 3.7, 7.715], [3.907, 3.642, 2.974]], "O": [[0.381, 4.636, 7.776], [9.879, 9.208, 7.542], [4.912, 1.049, 5.461], [3.822, 1.091, 8.124], [1.576, 1.302, 2.796], [6.97, 3.575, 3.493], [7.875, 8.112, 6.426], [7.516, 3.058, 0.653], [1.327, 7.125, 8.677], [0.085, 4.885, 5.104], [5.917, 6.22, 6.839], [7.283, 1.231, 4.295], [8.399, 3.463, 8.74], [9.031, 7.988, 2.478], [3.277, 7.184, 6.505], [2.416, 2.39, 5.002], [9.59, 4.646, 0.132], [0.447, 2.486, 9.302], [6.107, 0.702, 9.916], [4.683, 5.433, 1.346], [1.149, 4.034, 1.875], [9.056, 8.617, 10.077], [5.11, 9.002, 5.857], [4.19, 6.562, 9.051], [7.848, 3.996, 6.084], [6.717, 5.405, 9.649], [9.76, 2.176, 1.287], [2.139, 4.991, 10.151], [8.754, 0.992, 9.601], [8.883, 6.424, 8.142], [5.778, 1.188, 2.143], [5.034, 6.887, 4.197]], "Si": [[8.243, 6.519, 2.736], [1.211, 6.15, 4.914], [0.053, 5.225, 1.372], [8.5, 9.444, 3.266], [3.397, 3.678, 4.526], [4.183, 9.024, 1.338], [1.76, 7.638, 1.986], [3.086, 10.451, 9.203]]}}, "run_times": ["melt and quench on the learned potential PET-MAD-S 1.6 (with VASP's single points, to correct its pressure), 6 runs (99 to 101 atoms): 6,909 to 7,823 s each on 4 vCPUs (AMD EPYC).", "r²SCAN+rVV10 relaxation in VASP, 6 runs (99 to 101 atoms): 261 to 834 s each on 16 vCPUs (AMD EPYC, Intel Xeon).", "r²SCAN response to a field in VASP, 4 runs (99 atoms): 802 to 1,262 s each on 16 vCPUs (AMD EPYC, Intel Xeon).", "r²SCAN+rVV10 force constants in VASP, 4 runs (99 atoms): 453 to 677 s each on 16 vCPUs (AMD EPYC, Intel Xeon).", "r²SCAN+rVV10 elastic constants in VASP, 6 runs (99 to 101 atoms): 781 to 1,045 s each on 16 vCPUs (AMD EPYC, Intel Xeon).", "HSE06 levels in VASP, 4 runs (99 atoms): 161 to 222 s each on 16 vCPUs (AMD EPYC, Intel Xeon).", "r²SCAN optical spectrum in VASP, 4 runs (99 atoms): 442 to 803 s each on 16 vCPUs (AMD EPYC, Intel Xeon)."]}